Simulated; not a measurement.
{"series": "cyclo[CH2CH2CH2CH2CH2CH2CH2CH2]*, on the clean faces of conductors", "what_changes": "the face", "about": "These values are gathered from the members' own records, and the series may have further members that aren't given here. A pair of members is compared in the methods that have both. The methods disagree on it if two put it in opposite orders, each by more than any stated margin, and it's otherwise too close to tell if one is within that margin. Signs are counted likewise. A percentage is null where the mean size is within the margin. Agreement between methods doesn't show that they're right.", "quantities": [{"quantity": "the energy of cyclo[CH2CH2CH2CH2CH2CH2CH2CH2](g) → cyclo[CH2CH2CH2CH2CH2CH2CH2CH2]*, in eV", "methods_and_checks": ["Plane-wave PAW DFT. rev-vdW-DF2 made the structures and vibrations, from starts that learned potentials proposed, and r²SCAN+rVV10, optB88-vdW and RPBE are single points on those structures. optB88-vdW is close kin to rev-vdW-DF2, so their agreement shows little, and RPBE has no dispersion, so it binds large fragments too weakly. A star marks what is adsorbed. Each fragment is alone in its cell on a clean face, where a film that grows is crowded and rough. Energies are electronic, with no zero-point energy unless they say so. Against 9 binding energies of H, O and small molecules on Ru, Rh and Ir, derived from measurements, the mean absolute error was 0.33 eV (29% of the mean size) in rev-vdW-DF2, 0.49 (43%) in r²SCAN+rVV10, 0.33 (29%) in optB88-vdW and 0.29 (25%) in RPBE. In rev-vdW-DF2, all of them were too strong. RPBE's error is mostly that of NH₃ and two alkanes, which it binds too weakly or not at all. In rev-vdW-DF2, 7 differences between them of over 0.2 eV (0.61 on average) were 25% off, and 100% had the right sign. So rev-vdW-DF2 missed our pass mark (0.2 eV and 25%, with differences under 50% off and 85% right in sign). Trends between faces are barely tested. No measured case had a halogen, a precursor or a large ligand, or was on Mo or a compound."], "members": [{"member": "Cu(111)", "rev-vdW-DF2": -0.62, "r²SCAN+rVV10": -0.79, "optB88-vdW": -0.78, "RPBE": 0.41}, {"member": "Ir(100)", "rev-vdW-DF2": -0.86, "r²SCAN+rVV10": -1.1, "optB88-vdW": -0.97, "RPBE": 0.43}, {"member": "Ir(111)", "rev-vdW-DF2": -0.82, "r²SCAN+rVV10": -1.07, "optB88-vdW": -0.93, "RPBE": 0.54}, {"member": "Ir(211)", "rev-vdW-DF2": -0.99, "r²SCAN+rVV10": -1.28, "optB88-vdW": -1.08, "RPBE": 0.32}, {"member": "IrSi(011)", "rev-vdW-DF2": -0.64, "r²SCAN+rVV10": -0.74, "optB88-vdW": -0.77, "RPBE": 0.38}, {"member": "Pt(111)", "rev-vdW-DF2": -0.84, "r²SCAN+rVV10": -1.08, "optB88-vdW": -0.98, "RPBE": 0.46}, {"member": "PtSi(011)", "rev-vdW-DF2": -0.58, "r²SCAN+rVV10": -0.65, "optB88-vdW": -0.74, "RPBE": 0.34}, {"member": "Rh(100)", "rev-vdW-DF2": -0.87, "r²SCAN+rVV10": -1.16, "optB88-vdW": -0.99, "RPBE": 0.48}, {"member": "Rh(111)", "rev-vdW-DF2": -0.86, "r²SCAN+rVV10": -1.13, "optB88-vdW": -0.99, "RPBE": 0.51}, {"member": "Rh(211)", "rev-vdW-DF2": -0.97, "r²SCAN+rVV10": -1.26, "optB88-vdW": -1.09, "RPBE": 0.45}, {"member": "Ru(0001)", "rev-vdW-DF2": -0.86, "r²SCAN+rVV10": -1.12, "optB88-vdW": -0.95, "RPBE": 0.54}, {"member": "η₂-CuAl(001)", "rev-vdW-DF2": -0.58, "r²SCAN+rVV10": -0.61, "optB88-vdW": -0.71, "RPBE": 0.29}, {"member": "θ-CuAl₂(001)", "rev-vdW-DF2": -0.55, "r²SCAN+rVV10": -0.53, "optB88-vdW": -0.66, "RPBE": 0.23}, {"member": "θ-CuAl₂(101)", "rev-vdW-DF2": -0.51, "r²SCAN+rVV10": -0.5, "optB88-vdW": -0.63, "RPBE": 0.26}], "agreement": {"margin": 0.05, "all methods but RPBE": {"on_each_member's_sign": {"agree": 14, "disagree": 0}, "on_each_pair's_order": {"agree": 67, "disagree": 0, "too_close_to_tell": 24}}, "all methods": {"on_each_member's_sign": {"agree": 0, "disagree": 14}, "on_each_pair's_order": {"agree": 11, "disagree": 50, "too_close_to_tell": 30}}, "r²SCAN+rVV10 against rev-vdW-DF2": {"on_each_member's_sign": {"agree": 14, "disagree": 0}, "on_each_pair's_order": {"agree": 68, "disagree": 0, "too_close_to_tell": 23}, "mean_difference": -0.176, "mean_absolute_difference_as_percent_of_the_mean_size": 24.0, "mean_absolute_difference_in_changes_between_members_as_percent_of_their_mean_size": 70.0}, "optB88-vdW against rev-vdW-DF2": {"on_each_member's_sign": {"agree": 14, "disagree": 0}, "on_each_pair's_order": {"agree": 67, "disagree": 0, "too_close_to_tell": 24}, "mean_difference": -0.123, "mean_absolute_difference_as_percent_of_the_mean_size": 16.3, "mean_absolute_difference_in_changes_between_members_as_percent_of_their_mean_size": 12.8}, "RPBE against rev-vdW-DF2": {"on_each_member's_sign": {"agree": 0, "disagree": 14}, "on_each_pair's_order": {"agree": 11, "disagree": 46, "too_close_to_tell": 34}, "mean_difference": 1.16, "mean_absolute_difference_as_percent_of_the_mean_size": 153.5, "mean_absolute_difference_in_changes_between_members_as_percent_of_their_mean_size": 146.4}}}]}